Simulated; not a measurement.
{"formula": "LuCuSn", "space_group": "P6_3mc", "property": "Mössbauer parameters", "of": {"nucleus": "119Sn"}, "method": {"name": "r²SCAN", "program": "dft", "known_error": "In our tests its isomer shifts missed 27 measured ones by 0.12 mm/s on average, and its splittings were typically a quarter off, and too large for tin(II)."}, "notes": ["The parameters are for atoms at rest. Velocities are for the γ ray of 23.87 keV. The splitting has the sign of eQVzz, for the excited level's tabulated quadrupole moment Q of −132 mb (Stone, IAEA, INDC(NDS)-0833, 2021).", "The isomer shift is against CaSnO₃ or SnO₂, from the density at the nucleus by a straight line that is fitted to the measured shifts of 27 sites. How well it ranks similar crystals hasn't been tested.", "Spin–orbit coupling is left out, which can move the gradients at and beside Lu and Sn. In our tests it moved some heavy elements' by next to nothing, and Bi's in Bi₂Se₃ by over half.", "The remaining notes are on the crystal's structure and ground state.", "A real form can lie above another if it is made at high pressure or temperature. DFT can also misrank two forms, as r²SCAN puts rutile above anatase, and hcp Co above bcc."], "structure": {"cell": {"a": 4.457, "c": 7.114}, "sites": [["Lu", "2a", 0, 0, 0], ["Cu", "2b", "1/3", "2/3", 0.1679], ["Sn", "2b", "1/3", "2/3", 0.7689]], "relaxed_in": "r²SCAN", "starting_structure": "a calculated one from the Materials Project"}, "values": {"sites": {"Sn": {"isomer_shift_mm_per_s": 1.6, "quadrupole_splitting_mm_per_s": -0.54, "Vzz_1e21_V_per_m2": 6.54, "asymmetry": 0, "Vzz_axis": "along c (towards a neighbouring Cu)"}}}, "ground_state": {"method": "r²SCAN", "program": "dft", "energy_above_hull_meV_per_atom": 14, "magnetic_order": "none"}, "notes_on_the_results": {"notes": ["By Löwdin's projections, Sn's valence shell holds 1.32 s and 3.37 p electrons, of which the p orbital along the axis of Vzz holds 1.07 electrons, and the two across it 1.15 each on average. These counts move charge from anions to cations, so they compare only between sites with like neighbours, and to about 0.03 electron. In our tests an imbalance of under 0.2 electron followed the gradient poorly. In a few test crystals an s electron was worth about +3.6 mm/s of shift, and a p electron −0.4.", "The remaining notes are on the crystal's structure and ground state.", "The crystal lies 14 meV per atom above another structure of this formula, one built by analogy with a form of LuAuSn, in space group F-43m."]}, "run_times": {"this_property": ["r²SCAN single point with electric field gradients, 2 runs (6 atoms): 35 s (1,764 k-points) and 88 s (3,888 k-points) on 4 vCPUs (AMD EPYC).", "r²SCAN single point (6 atoms, 847 k-points): 23 s on 4 vCPUs (AMD EPYC).", "Together these used 9.7 vCPU-minutes."]}}